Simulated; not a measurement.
{"formula": "W2MoSe4S2", "space_group": "P3m1", "property": "relaxed structure and formation energy", "method": {"name": "r²SCAN+rVV10", "program": "our DFT code", "known_error": "On layered crystals in our tests, it missed measured formation enthalpies by 0.08 eV per atom and volumes by 1.9% on average. Its competing phases and elements may have used any of our builds. Put on one zero, their energies agreed within 0.13 meV per atom in nine of ten, but about one magnetic run in fifty ended in another state."}, "notes": ["A learned potential took the relaxation's first steps, and DFT finished it. No distortion of lower symmetry was looked for, except any that an order of spins or orbitals brings, so the crystal may be unstable against one.", "The values with spin–orbit coupling rest on a further run, with no atom moved. All the others leave it out. In our tests on six compounds, our DFT code and VASP differed by 0.01 eV per atom on average in the coupling's effect on the formation energy.", "The hull is built from a list of measured and predicted phases of these elements, in the same method. Most of those were relaxed by a learned potential and then loosely by DFT, which in a few left the potential's cell as it was.", "In our tests the cohesive energies of 22 transition metals missed by 0.4 eV per atom on average, and a compound carries its elements' errors in proportion.", "A label such as W1 counts that element's sites, in the structure's order.", "The formation energy is relative to bcc W, bcc Mo, trigonal Se and orthorhombic S₈.", "With spin–orbit coupling a gap in r²SCAN+rVV10 is usually too narrow, so it needn't be nearer the real one than the gap without."], "caution": "Some of these results are doubtful; see the notes after them.", "structure": {"cell": {"a": 3.254, "c": 19.984}, "sites": [["W", "1a", 0, 0, 0], ["W", "1b", "1/3", "2/3", 0.32], ["Mo", "1a", 0, 0, 0.6505], ["Se", "1a", 0, 0, 0.2358], ["Se", "1a", 0, 0, 0.4042], ["Se", "1b", "1/3", "2/3", 0.5667], ["Se", "1b", "1/3", "2/3", 0.7344], ["S", "1b", "1/3", "2/3", 0.0768], ["S", "1b", "1/3", "2/3", 0.9232]], "relaxed_in": "r²SCAN+rVV10", "before_relaxation": {"source": "a calculated one from the Alexandria database", "space_group": "P3m1", "cell": {"a": 3.276, "c": 22.78}, "sites": [["W", "1a", 0, 0, 0], ["W", "1b", "1/3", "2/3", 0.325], ["Mo", "1a", 0, 0, 0.6567], ["Se", "1a", 0, 0, 0.2503], ["Se", "1a", 0, 0, 0.3996], ["Se", "1b", "1/3", "2/3", 0.5825], ["Se", "1b", "1/3", "2/3", 0.7309], ["S", "1b", "1/3", "2/3", 0.0678], ["S", "1b", "1/3", "2/3", 0.9322]]}}, "values": {"formation_energy_eV_per_atom": -0.741, "energy_above_hull_meV_per_atom": 21, "cohesive_energy_eV_per_atom": 5.16, "band_gap_eV": 0.77, "gap_is_direct": false, "least_direct_gap_eV": 0.89, "density_g_per_cm3": 7.64, "volume_Å3_per_atom": 20.36, "magnetic_order": "none", "formation_energy_with_spin_orbit_eV_per_atom": -0.724, "band_gap_with_spin_orbit_eV": 0.64, "least_direct_gap_with_spin_orbit_eV": 0.64, "dimensions_of_bonding": 2, "is_polar": true, "nearest_neighbours_Å": {"W–S": 2.43, "Mo–Se": 2.52, "W–Se": 2.52}, "neighbours": {"W1": "6 S at 2.43 Å and 6 W at 3.25 Å [WS₆ trigonal prism]", "W2": "6 Se at 2.52 Å and 6 W at 3.25 Å [WSe₆ trigonal prism]", "Mo": "6 Se at 2.52 Å and 6 Mo at 3.25 Å [MoSe₆ trigonal prism]", "Se1 and Se2": "3 W at 2.52 Å", "Se3 and Se4": "3 Mo at 2.52 Å", "S1 and S2": "3 W at 2.43 Å"}, "lowest_mixture_of_other_formulas": [{"formula": "WMoSe4", "space_group": "P-6m2", "share_of_atoms": 0.667, "formation_energy_eV_per_atom": -0.685, "structure_is_from": "the Materials Project"}, {"formula": "WS2", "space_group": "P6_3/mmc", "share_of_atoms": 0.333, "formation_energy_eV_per_atom": -0.916, "structure_is_from": "the Materials Project"}], "energy_above_that_mixture_meV_per_atom": 21}, "notes_on_the_results": {"notes": ["In a separate calculation of its elastic constants at 0 K, a strain lowered the structure's energy, so it came out mechanically unstable. These values are for it undistorted.", "Through its 6 S, W1 shares edges with 6 W. Through its 6 Se, W2 shares edges with 6 W. Through its 6 Se, Mo shares edges with 6 Mo.", "The strongest bonds, judged by their lengths, form layers, and the shortest contact between those is Se–S at 3.69 Å.", "Another structure of this formula, one from the Materials Project in space group P3m1 too but with its atoms arranged differently, lies 16 meV per atom above the crystal.", "No moments survive from a start with parallel spins.", "The band gap is indirect, from A to K. The least direct gap lies at H.", "At its size, the gap in r²SCAN+rVV10 is typically 20 to 40% too narrow, by our tests, and can be under half the real one."]}, "run_times": {"relaxation_and_ground_state": ["The learned potential PET-MAD, first guess at the structure, which DFT may not use (9 atoms): 17 s on 4 vCPUs (Intel Xeon).", "Our DFT code, r²SCAN+rVV10 single point, 2 runs (9 atoms): 16 s (144 k-points) and 17 s (98 k-points, spin-polarised) on 4 vCPUs (AMD EPYC).", "Our DFT code, r²SCAN+rVV10 relaxation (9 atoms, 98 k-points, 7 steps): 23 s on 4 vCPUs (AMD EPYC).", "Our DFT code, r²SCAN+rVV10 relaxation (9 atoms, 288 k-points, 2 steps): 8 s on 16 vCPUs (Intel Xeon).", "Our DFT code, r²SCAN+rVV10 single point with band energies (9 atoms, 144 k-points, bands at 105 k-points): 10 s on 16 vCPUs (AMD EPYC).", "Our DFT code, r²SCAN+rVV10 single point with band energies, 2 runs (9 atoms, 144 k-points): 11 s (bands at 9 k-points) and 16 s (bands at 42 k-points) on 4 vCPUs (AMD EPYC).", "Our DFT code, r²SCAN+rVV10+SOC single point with band energies, 2 runs (9 atoms, 144 k-points): 15 s (bands at 11 k-points) and 39 s (with a search for the band edges over many further k-points) on 16 vCPUs (AMD EPYC).", "Together these used 26 vCPU-minutes."]}}